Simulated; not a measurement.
{"property": "adsorption energy", "adsorbate": "HfCp(NMe2)3", "adsorbate_name": "(cyclopentadienyl)tris(dimethylamido)hafnium", "adsorbate_formula": "C11H23HfN3", "surface": "bare Cu(100)", "definition": "The energy of the slab with one adsorbate, less those of the relaxed clean slab and the free adsorbate, so that a negative one means binding. It has no zero-point, thermal or spin–orbit term.", "method": "Plane-wave PAW DFT, with a dipole correction and Gaussian smearing of 0.2 eV, extrapolated to none. r²SCAN+rVV10 relaxed the slabs at a cutoff of 570 eV with a shifted 2×2 mesh, and their energies are single points with a shifted 4×4 mesh. rev-vdW-DF2 and vdW-DF2 each relaxed the lowest structure and its references again, with no search of its own (so a looser form may be lower in it) and with the slab scaled to its own lattice, at 510 eV (570 for vdW-DF2). The free adsorbate is in a box, at Γ with 0.01 eV of smearing, relaxed from a conformer that the learned potential OrbMol chose. The DFT code's cutoffs are the middle of a smooth edge, and its single points have its search for lower electronic states. The slab's runs have no spin.", "slab": "The slab was cut from the bulk crystal, with 4 atomic layers. The lowest 2 are held at the bulk's places. Its cell has 64 Cu, and one adsorbate on one side, which is 0.99 per nm².", "search": "The learned potential PET-MAD with D3 and another learned potential proposed poses from 240 starts and 48 further moves. DFT took a few steps in 14 trials, and went on to relax 2. The search was for the whole molecule, and didn't look for its reactions, whose products may lie much lower. A further search with PET-MAD, from 80 more starts, let the molecule's ligands slip on its metal, and DFT's trials include its best whole poses. Starts were put in contact, so a barrier may lie between the gas and a structure here.", "known_errors": "Against 16 measured energies of NH₃ and small organic molecules on Cu, Ag, Au and Pt, r²SCAN+rVV10 failed our check. It missed them by 0.22 eV on average (31% of their mean), always binding too strongly, and changes between like cases by 0.22 eV (42%). The other methods' errors in the energies were 11% in rev-vdW-DF2, 34% in vdW-DF2 and 55% in RPBE (4 cases). None of those adsorbates had Hf. Against the RPA on its own structures, on Cu, Ru, Mo and TiN, r²SCAN+rVV10 bound molecules more strongly by 0.42 eV on average (44%, in 38 cases), and atoms and radicals by 0.45 eV (12%, in 17). rev-vdW-DF2 did so by 21% and 13%. In 70 random cases, two searches that were at least as thorough as this one differed by over 0.05 eV in five (by up to 1.2 eV, or about 50%), and in a sixth only one of them found a minimum with the molecule whole. So a lower structure is missed in a few per cent or more. In 25 cases, 1.3 to 2 times the area moved the energy by 0.02 eV on average (1%), and 0.19 at most. On ten metallic faces two more held layers moved CO's and O's energies by 0.06 eV on average (2%), and by 0.13 at most.", "adsorption_energy_eV": {"r²SCAN+rVV10": -1.67, "rev-vdW-DF2": -1.08, "vdW-DF2": -0.74}, "agreement": "The 3 functionals agree on the sign. They span 0.93 eV, or 56% of r²SCAN+rVV10's value.", "log10_of_the_desorption_rate_per_s": {"about": "Only an estimate, which takes the binding energy for the barrier. Its prefactor of 1e16 per second is assumed, and could be off by two or three powers of ten. Each 0.1 eV of error in the energy is about another, and r²SCAN+rVV10 mostly binds too strongly, so the true rate is probably higher, and may lie outside the range. A reaction may come first.", "150 °C": {"r²SCAN+rVV10": -4, "range_over_the_functionals": [-4, 7]}, "300 °C": {"r²SCAN+rVV10": 1, "range_over_the_functionals": [1, 9]}}, "in_r²SCAN+rVV10": {"geometry": {"about": "A bond here is a distance within 0.4 Å of the sum of two covalent radii, or 0.3 Å with H.", "binding": "3 of its N are each bonded to 1 Cu of the surface.", "bonds_to_the_surface": {"adsorbate N (which had bonds to 2 C and 1 Hf) to surface Cu": {"ang": [2.13, 2.14, 2.28], "bond_index_ICOBI": [0.16, 0.16, 0.12]}}, "height_of_its_lowest_N_over_the_outermost_Cu_ang": 2.36, "its_most_changed_bonds_free_and_adsorbed_ang": {"Hf–N": [[2.036, 2.161], [2.047, 2.161], [2.042, 2.093]], "Hf–C": [[2.512, 2.583], [2.535, 2.589], [2.537, 2.587], [2.554, 2.565]], "C–N": [[1.445, 1.464], [1.447, 1.466], [1.447, 1.465], [1.447, 1.464]]}, "largest_move_in_the_slab_but_for_H_ang": {"Cu": 0.33}, "shortest_distance_to_its_periodic_images_ang": 3.03}, "parts_of_the_energy_eV": {"straining_the_slab": 0.52, "straining_the_adsorbate": 1.36, "between_its_periodic_images_without_the_slab": -0.09, "joining_the_two_in_those_shapes": -3.46}, "rVV10's_term_within_the_whole_eV": -1.24, "bader_charges_e": {"net_on_the_adsorbate's_atoms": -0.06, "at_its_closest_bonds_before_and_after": {"adsorbate N (which had bonds to 2 C and 1 Hf)": [-1.25, -1.22], "surface Cu": [-0.02, 0.13]}}, "dipole_of_the_free_adsorbate_debye": 0.21, "work_function_clean_and_covered_eV": [4.66, 2.94], "d_band_centre_of_the_clean_site_from_the_fermi_level_eV": {"Cu": -2.5}, "other_relaxed_structures": [{"binding": "2 of its N are each bonded to 1 Cu of the surface; its Hf is bonded to 1 Cu of the surface.", "closest_bonds": ["adsorbate N (which had bonds to 2 C and 1 Hf) to surface Cu, 2.04 Å", "adsorbate N (which had bonds to 2 C and 1 Hf) to surface Cu, 2.07 Å"], "energy_from_the_same_zero_eV": -1.5}], "structure": {"about": "In Å, from the slab's nearest atom, with z along the outward normal.", "cell_ang": [[10.07, 0.0, 0.0], [0.0, 10.07, 0.0], [0.0, 0.0, 29.0]], "adsorbate": ["Hf -0.73 1.56 2.62", "C 0.35 1.65 4.94", "C -0.66 2.65 4.94", "C -1.90 2.00 4.89", "C -1.67 0.61 4.83", "C -0.28 0.40 4.89", "H 1.42 1.82 5.00", "H -0.50 3.72 5.00", "H -2.86 2.48 4.91", "H -2.43 -0.16 4.78", "H 0.22 -0.56 4.91", "C 0.45 4.42 2.47", "N 0.70 3.01 2.18", "C 2.11 2.76 2.48", "H 0.73 4.66 3.51", "H 1.06 5.06 1.81", "H -0.59 4.69 2.31", "H 2.38 1.71 2.34", "H 2.76 3.35 1.80", "H 2.35 3.06 3.51", "C -3.80 1.32 2.43", "N -2.71 2.25 2.09", "C -3.17 3.60 2.43", "H -3.53 0.29 2.19", "H -4.08 1.39 3.49", "H -4.70 1.55 1.83", "H -3.33 3.74 3.51", "H -2.46 4.36 2.09", "H -4.12 3.81 1.92", "C -0.95 -1.50 2.43", "N -0.02 -0.41 2.09", "C 1.33 -0.87 2.43", "H -0.73 -2.40 1.83", "H -0.87 -1.79 3.49", "H -1.98 -1.23 2.21", "H 1.48 -1.01 3.51", "H 2.09 -0.16 2.07", "H 1.54 -1.82 1.93"], "nearest_atoms_of_the_slab": ["Cu 0.00 0.00 0.00", "Cu -2.29 2.28 0.00", "Cu 0.24 2.53 -0.01", "Cu 2.73 2.42 -0.35", "Cu 0.13 -2.60 -0.35", "Cu 0.14 5.02 -0.35", "Cu -4.88 2.41 -0.36", "Cu 2.65 -0.09 -0.32", "Cu -2.37 4.93 -0.32", "Cu -4.91 4.93 -0.32", "Cu 2.65 -2.62 -0.32", "Cu 2.67 4.95 -0.34", "Cu -4.95 -0.12 -0.34", "Cu -2.40 -2.66 -0.34", "Cu -2.47 -0.19 -0.31"]}}, "as_the_other_functionals_relaxed_it": {"rev-vdW-DF2": {"lattice_longer_by_percent": 1.3, "bond_from_its_N_to_Cu_ang": 2.18}, "vdW-DF2": {"lattice_longer_by_percent": 5.4, "binding": "No atom of it is within bonding distance of the surface, and it has no ordinary hydrogen bond.", "distance_from_its_H_to_Cu_ang": 2.39}}, "orbital_levels_from_the_vacuum_eV": {"about": "An empty level within 1.2 eV of the vacuum is left out.", "r²SCAN+rVV10": {"free_adsorbate": {"highest_filled": -4.55}}}, "runs_below": "They are those on the slab with its adsorbate, and any that ran out of memory. The references' had like inputs, and are left out with their warnings. The first steps were stopped after six on purpose, which the DFT code can call a failure.", "run_times": ["run in the DFT code that needed more memory: 83 s on 8 vCPUs (AMD EPYC).", "relaxations with a learned potential, and not DFT (102 atoms): 50 s on one shared H100.", "search for poses with the learned potential PET-MAD-S 1.6.0 and D3, 2 runs (102 atoms): 1,385 to 1,965 s each on 16 vCPUs (AMD EPYC, Intel Xeon).", "r²SCAN+rVV10 first steps from several poses in the DFT code, 4 runs (102 atoms): 563 to 2,005 s each on 8 vCPUs (AMD EPYC, Intel Xeon).", "r²SCAN+rVV10 relaxation, 2 runs (102 atoms): 411 to 893 s each on 8 vCPUs (Intel Xeon).", "r²SCAN+rVV10 single point, 2 runs (102 atoms): 274 to 701 s each on 16 vCPUs (AMD EPYC).", "rev-vdW-DF2 relaxation (102 atoms): 1,241 s on 8 vCPUs (Intel Xeon).", "rev-vdW-DF2 single point (102 atoms): 148 s on 16 vCPUs (Intel Xeon).", "vdW-DF2 relaxation (102 atoms): 2,130 s on 8 vCPUs (Intel Xeon).", "vdW-DF2 single point (102 atoms): 314 s on 16 vCPUs (Intel Xeon)."]}